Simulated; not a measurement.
{"formula": "V2Co2Ir2ZnAl", "space_group": "P-4m2", "property": "Bader charges", "method": {"name": "r²SCAN, with Bader's analysis of the density", "program": "our DFT code", "known_error": "In our tests on over 100 crystals, our DFT code's and VASP's mean charges of an element differed by 0.01 e in the median, and by about 0.3 e at most, in perchlorates, where our DFT code's match a calculation with all the electrons."}, "notes": ["A Bader charge is not an oxidation state: in a salt it's usually smaller, and in an alloy it also counts how the atoms share the space.", "Our own script averages the atoms' charges, and gives any maximum of the density on a bond between two like atoms of a non-metal or metalloid to those atoms.", "Electrons between the atoms, as in an electride, count as an atom's unless the density has a maximum there.", "The values leave out spin–orbit coupling.", "The remaining notes are on the crystal's structure and ground state.", "r²SCAN can give a metal moments that are too large, or that the real one lacks, and can choose the wrong order."], "structure": {"cell": {"a": 4.174, "c": 5.912}, "sites": [["V", "1a", 0, 0, 0], ["V", "1c", 0.5, 0.5, 0.5], ["Co", "2g", 0, 0.5, 0.2462], ["Ir", "2g", 0, 0.5, 0.7434], ["Zn", "1b", 0.5, 0.5, 0], ["Al", "1d", 0, 0, 0.5]], "relaxed_in": "r²SCAN", "starting_structure": "a calculated one from the Open Quantum Materials Database"}, "values": {"mean_charges_e": {"V": 1.22, "Co": -0.23, "Ir": -2.18, "Zn": 0.28, "Al": 2.1}, "mean_basin_volumes_Å3": {"V": 9.1, "Co": 12.4, "Ir": 22.2, "Zn": 10.7, "Al": 4.8}}, "ground_state": {"method": "r²SCAN", "program": "our DFT code", "energy_above_hull_meV_per_atom": 0, "magnetic_order": "antiferromagnetic"}, "run_times": {"this_property": ["Our DFT code, r²SCAN single point with Bader charges (8 atoms, 864 k-points, spin-polarised): 59 s on 16 vCPUs (AMD EPYC)."]}}